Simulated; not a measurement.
{"formula": "Sr2SnS3F2", "space_group": "Pnma", "property": "relaxed structure and ground state", "method": {"name": "r²SCAN+D4", "program": "dft", "in_general": "The crystal is relaxed with density functional theory in a plane-wave PAW code, using r²SCAN+D4, with spin. That is r²SCAN, a meta-GGA functional, with the D4 correction for dispersion forces. DFT starts from a learned potential's guess (PET-MAD or PET-OMat) where that lies near the starting structure, and from the starting structure too where the guess goes far. A few collinear magnetic orders are tried wherever a moment survives, and the relaxation keeps the starting symmetry unless such an order lowers it. All this is at 0 K, for perfectly ordered crystals, without zero-point energy, spin–orbit coupling or a Hubbard U. D4 adds an attraction between pairs of atoms, whose strength goes by their elements, their numbers of neighbours and their estimated charges, and a term for triples. For many elements the pairs' strength can change abruptly with the number of neighbours, which put steps of up to 40 meV per atom in the energies of their measured crystals as we scaled the cells. Such steps turned up with Be, Na, Mg, K, Ca, Cr, Mn, Fe, Co, Ni, Rb, Sr, Tc, Ru, Pd, In, Sn, Cs, Ba, Eu, Re, Os, Tl and Pb, though seldom with some of them. Smaller ones, of up to about 7 meV per atom, also turned up with some of the other elements, most often Mo and W."}, "notes": ["The dispersion term of r²SCAN+D4 can change abruptly with an atom's number of neighbours. As we scaled measured crystals' cells, this put steps of up to 14 meV per atom in the energies of some with Sr, and of up to 7 meV per atom in the energies of some with Sn. We didn't check this crystal or its elements' references for such a step. One could make its cell and energy wrong."], "structure": {"cell": {"a": 5.942, "b": 18.856, "c": 5.942}, "sites": [["Sr", "8d", 0.2468, 0.0732, -0.0026], ["Sn", "4c", 0.3437, 0.25, 0.572], ["S", "4c", 0.2529, 0.25, -0.0219], ["S", "8d", 0.2572, 0.6325, -0.0135], ["F", "8d", 0.0008, 0.4997, 0.2525]], "relaxed_in": "r²SCAN+D4", "starting_structure": "a measured one from the Crystallography Open Database", "before_relaxation": {"space_group": "Pnma", "cell": {"a": 5.936, "b": 18.842, "c": 5.949}, "sites": [["Sr", "8d", 0.247, 0.0736, 0.002], ["Sn", "4c", 0.335, 0.25, 0.553], ["S", "4c", 0.245, 0.25, 0.001], ["S", "8d", 0.246, 0.6338, 0.006], ["F", "8d", 0.027, 0.503, 0.232]]}}, "values": {"volume_Å3_per_atom": 20.8, "density_g_per_cm3": 4.27, "formation_energy_eV_per_atom": -2.452, "band_gap_eV": 2.53, "least_direct_gap_eV": 2.53, "magnetic_order": "none"}, "measured": ["Measured at an unlisted temperature: a = 5.936 Å, b = 18.842 Å and c = 5.949 Å (Inorganic Chemistry 45, 917, 2006; COD 4343867). The relaxed volume is 0.1% larger. In the measured cell, the relaxed fractional coordinates put every atom within 0.21 Å of its measured place."], "notes_on_the_results": {"notes": ["Relaxed Sr₂SnS₃F₂: space group Pnma, 32 atoms in the primitive cell, 20.80 Å³ per atom, 4.27 g/cm³", "Neighbours: Sr has 4 F (2 at 2.51 and 2 at 2.52 Å) and 5 S at 3.11 to 3.34 Å [1 more S at 3.88 Å]. Sn has 4 S (2 at 2.35, 1 at 2.45 and 1 at 2.47 Å) [SnS₄, with angles of 99, 103, 110 and 141°]. S1 has 2 Sn at 2.45 and 2.47 Å (96° apart) and 2 Sr at 3.34 Å. S2 has 1 Sn at 2.35 Å and 4 Sr at 3.11 to 3.23 Å. F has 4 Sr (2 at 2.51 and 2 at 2.52 Å). The shortest Sn–Sn distance is 3.65 Å.", "DFT ends in this structure both from the starting structure and from a learned potential's guess.", "Formation energy: −2.452 eV per atom, from fcc Sr (space group Fm-3m, ferromagnetic in r²SCAN+D4, unlike the real metal; the moments lower it by about 8 meV per atom), grey Sn (space group Fd-3m), orthorhombic S₈ (space group Fddd) and F₂ molecules.", "Magnetism: no moments survive from a start with parallel spins.", "Band gap (r²SCAN+D4): 2.53 eV, direct, at Γ."]}, "run_times": {"this_calculation": ["The learned potential PET-MAD, first guess at the structure, which DFT may not use (32 atoms): 13 s on 4 vCPUs (Intel Xeon).", "r²SCAN+D4 single point, 2 runs (32 atoms, 16 k-points, spin-polarised): 29 to 32 s each on 4 vCPUs (AMD EPYC).", "r²SCAN+D4 single point (32 atoms, 80 k-points): 11 s on 16 vCPUs (AMD EPYC).", "r²SCAN+D4 relaxation, 2 runs (32 atoms): 9 s (16 k-points, 6 steps) and 11 s (12 k-points, 5 steps) on 16 vCPUs (AMD EPYC).", "r²SCAN+D4 single point with band energies (32 atoms, 16 k-points, bands at 48 k-points): 21 s on 16 vCPUs (AMD EPYC).", "r²SCAN+D4 single point with band energies (32 atoms, 16 k-points, bands at 4 k-points): 18 s on 4 vCPUs (AMD EPYC).", "Together these used 20 vCPU-minutes."]}}